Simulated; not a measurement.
{"formula": "Pb4Zr3TiO12", "space_group": "I4mm", "property": "effective masses", "method": {"name": "r²SCAN without spin–orbit coupling or phonons, as the bare bands' conductivity masses, averaged over each edge's carriers at 300 K", "program": "The DFT code and BoltzTraP2 26.3.1", "known_error": "Without spin–orbit coupling, masses in compounds of Tl, Pb, Bi, Po or At can be far off, and in our tests on two lead chalcogenides were about four times the measured ones or more."}, "notes": ["A carrier's mass is the harmonic mean over directions.", "The distance to the next band is the least at one k-point, among the states within 0.1 eV of the edge.", "Spin–orbit coupling on its heavy atoms can change the masses markedly.", "The calculated cell is nearly 4 copies of a smaller one. That folds the bands, so the next band can be the same one, brought from another wavevector.", "The remaining notes are on the crystal's structure and ground state.", "The gap in r²SCAN is typically 20 to 30% too narrow, by our tests.", "With spin–orbit coupling a gap in r²SCAN is usually too narrow, so it needn't be nearer the real one than the gap without."], "structure": {"cell": {"a": 8.148, "c": 8.56}, "sites": [["Pb", "8c", 0.2385, 0.2385, 0], ["Zr", "2a", 0, 0, 0.2901], ["Zr", "4b", 0, 0.5, 0.2836], ["Ti", "2a", 0, 0, 0.774], ["O", "2a", 0, 0, 0.0598], ["O", "2a", 0, 0, 0.57], ["O", "4b", 0, 0.5, 0.0535], ["O", "8d", 0.2405, 0, 0.8204], ["O", "8d", 0.2511, 0, 0.3276]], "relaxed_in": "r²SCAN", "starting_structure": "an ordered model of a disordered alloy, made by putting other elements into a structure from the Materials Project or the Crystallography Open Database and relaxing it with the learned potential PET-OMat"}, "values": {"electron_mass_mₑ": 0.35, "electron_masses_by_direction_mₑ": {"in the ab plane": 0.39, "along c": 0.28}, "electron_density_of_states_mass_mₑ": 0.34, "effective_density_of_conduction_states_at_300_K_per_cm3": 5e+18, "distance_to_the_next_conduction_band_eV": 0.27, "hole_mass_mₑ": 0.65, "hole_masses_by_direction_mₑ": {"in the ab plane": 0.53, "along c": 1.2}, "hole_density_of_states_mass_mₑ": 1.1, "effective_density_of_valence_states_at_300_K_per_cm3": 2.9e+19, "distance_to_the_next_valence_band_eV": 0.0}, "ground_state": {"method": "r²SCAN", "program": "dft", "energy_above_hull_meV_per_atom": 40, "magnetic_order": "none"}, "notes_on_the_results": {"notes": ["Two bands meet at the valence top.", "The remaining notes are on the crystal's structure and ground state.", "Another structure of this formula, one from the Materials Project in space group Pm, lies 9 meV per atom below the crystal."]}, "run_times": {"this_property": ["r²SCAN single point with band energies (20 atoms, 32 k-points, bands at 27 k-points): 19 s on 4 vCPUs (AMD EPYC).", "r²SCAN single point with band energies, 5 runs (20 atoms, 32 k-points): from 11 s (bands at 69 k-points) to 32 s (bands at 320 k-points) on 16 vCPUs (AMD EPYC), summing to 1.7 min.", "BoltzTraP2, band interpolation and Boltzmann transport (20 atoms, 5 bands, 195 irreducible k-points): 8 s on 4 vCPUs (AMD EPYC).", "Together these used 29 vCPU-minutes."]}}